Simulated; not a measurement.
{"formula": "Mg3BN3", "space_group": "P6_3/mmc", "property": "large polarons", "method": {"name": "r²SCAN, by Fröhlich's model and Feynman's solution of it, from the band masses, the Born charges and the vibrations at Γ", "program": "dft", "known_error": "In our tests on six simple semiconductors and halides, the electrons' coupling lay within 20% of the value that follows from measurements in five (listed by Devreese, arXiv:cond-mat/0004497) and was half of it in CuCl (whose measured phonon we took from memory), and holes, edges of d or f bands and compounds of Pb, Bi or Po weren't tested."}, "notes": ["Masses are in electron masses, at the polar phonons' energy from each band edge, and α is the Fröhlich coupling. The model leaves out short-range forces, which can trap a carrier whatever its α.", "The remaining notes are on the crystal's structure and ground state.", "The gap in r²SCAN is typically 20 to 30% too narrow, by our tests."], "caution": "The crystal's structure or ground state is in some doubt; see the notes after the results.", "structure": {"cell": {"a": 3.535, "c": 16.005}, "sites": [["Mg", "2b", 0, 0, 0.25], ["Mg", "4f", "1/3", "2/3", 0.1227], ["B", "2a", 0, 0, 0], ["N", "2c", "1/3", "2/3", 0.25], ["N", "4e", 0, 0, 0.0837]], "relaxed_in": "r²SCAN", "starting_structure": "a measured one from the Crystallography Open Database"}, "values": {"electron_frohlich_coupling": 1.26, "electron_polaron_binding_meV": 83, "electron_polaron_mass_m_e": 0.45, "hole_frohlich_coupling": null, "hole_polaron_binding_meV": null, "hole_polaron_mass_m_e": null, "mean_longitudinal_polar_phonon_meV": 65}, "ground_state": {"method": "r²SCAN", "program": "dft", "energy_above_hull_meV_per_atom": 16, "magnetic_order": "none"}, "notes_on_the_results": {"notes": ["ε∞ is 3.83 and ε₀ is 8.73, and 1/ε∞ − 1/ε₀, as a mean over directions, is 0.141. The longitudinal polar modes that screen most lie between 29 and 89 meV. One mean stands for them only roughly.", "Electrons, at Γ: the conductivity mass is 0.36, and α uses ⟨√m⟩² = 0.35. Summed over the polar modes, α is 1.26, and with a mean phonon of 65 meV the length √(ħ/2mω) is 12.8 Å. The polaron is bound by 83.4 meV, and its mass is 0.45.", "Holes, at Γ: by our interpolation, one of their bands is flat, or curves the other way, in some direction, so no mass is given, and the model isn't applied.", "Each band within 0.12 eV of an edge is calculated out to 0.4 Å⁻¹ from it, and interpolated smoothly between the calculated directions. The conductivity mass is from the carriers' mean squared speed in those bands, by Boltzmann's weights. Their kT is set to two fifths of the phonons' energy, so that a parabolic band's current would be carried at that energy.", "For the coupling and the range of masses, a band is taken as a parabola in each direction, which understates α and the polaron's mass where it flattens further out. Where it doesn't reach the phonons' energy, the parabola is fitted where it comes nearest to that, and is rough. In the coupling, a split-off band counts by its Boltzmann factor at 300 K, or is left out if it's over 0.04 eV away and flat in some direction. A polaron's mass is the conductivity mass times the factor that Feynman's whole solution gives for the ellipsoid that best fits its band.", "The remaining notes are on the crystal's structure and ground state.", "Only estimates put some other structures of this formula higher, so one may still be lower. They rest partly on a stored DFT result in the DFT code's r²SCAN+rVV10, shifted by a fit to the scale of the DFT code's r²SCAN, and partly on a structure that a learned potential relaxed, and DFT didn't."]}, "run_times": {"this_property": ["r²SCAN DFPT Γ-point phonons, permittivity and Born charges with their ground state (14 atoms, 128 k-points, 128-point k-mesh for the field's response in a reduced basis): 3.0 min on 16 vCPUs (Intel Xeon).", "r²SCAN single point with band energies, 2 runs (14 atoms, 98 k-points): 11 s (bands at 42 k-points) and 25 s (bands at 169 k-points) on 4 vCPUs (Intel Xeon).", "Together these used 50 vCPU-minutes."]}}